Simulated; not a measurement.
{"formula": "EuMgF4", "space_group": "Cmcm", "property": "Mössbauer parameters", "of": {"nucleus": "151Eu"}, "method": {"name": "r²SCAN", "program": "dft", "known_error": "In our tests its isomer shifts missed 26 measured ones by 1.3 mm/s on average, of a range of 14."}, "notes": ["The parameters are for atoms at rest. Velocities are for the γ ray of 21.54 keV. The coupling is eQVzz, for the ground level's tabulated quadrupole moment Q of +903 mb (Stone, IAEA, INDC(NDS)-0833, 2021).", "The isomer shift is against EuF₃, from the density at the nucleus by a straight line that is fitted to the measured shifts of 26 sites. It spreads the shifts of Eu(II) about half as widely again as they are measured. For Eu(III) it has held only in oxides and a fluoride. Beside Cl and Br, r²SCAN left that ion partly divalent, and its shift 4 mm/s too low. We haven't compared this nucleus's calculated couplings with measured ones.", "Spin–orbit coupling is left out, which can move the gradients at and beside Eu. In our tests it moved some heavy elements' by next to nothing, and Bi's in Bi₂Se₃ by over half.", "The gradients are those of the magnetic state, whose order, uneven filling of the orbitals or slight distortion can give a site a gradient or an asymmetry that the structure's symmetry forbids.", "The remaining notes are on the crystal's structure and ground state.", "A real form can lie above another if it is made at high pressure or temperature. DFT can also misrank two forms, as r²SCAN puts rutile above anatase, and hcp Co above bcc.", "r²SCAN can make the volume of a compound of divalent Eu 5% too small.", "r²SCAN puts europium's filled 4f states too high, so the real gap may be much wider than r²SCAN's.", "r²SCAN can choose the wrong magnetic order, or give one to a crystal that really has none."], "caution": "The crystal's structure or ground state is in some doubt; see the notes after the results.", "values": {"sites": {"Eu": {"isomer_shift_mm_per_s": -15.9, "quadrupole_coupling_mm_per_s": 21.72, "Vzz_1e21_V_per_m2": 17.3, "asymmetry": 0.52, "Vzz_axis": "along b"}}}, "structure": {"cell": {"a": 4.04, "b": 14.453, "c": 5.515}, "sites": [["Eu", "4c", 0, 0.3396, 0.25], ["Mg", "4c", 0, 0.0911, 0.25], ["F", "4a", 0, 0, 0], ["F", "4c", 0, 0.5991, 0.25], ["F", "8f", 0, 0.1886, 0.0022]], "relaxed_in": "r²SCAN", "starting_structure": "a calculated one from the Materials Project"}, "ground_state": {"method": "r²SCAN", "program": "dft", "energy_above_hull_meV_per_atom": 54, "magnetic_order": "ferromagnetic", "kind_of_order_is_decided_in_this_method": false}, "notes_on_the_results": {"notes": ["No hyperfine field is given, since in our tests at Eu and Gd its contact part was 3 to 8 times the whole measured field.", "The remaining notes are on the crystal's structure and ground state.", "Another structure of this formula, one built by analogy in space group Cmc2_1, lies 35 meV per atom below the crystal.", "The magnetic order is undecided, since the lowest states are too close to rank with confidence.", "The gap depends on the order: in r²SCAN and on the same k-points, another state, with opposed spins and no net moment, has a gap that is 0.21 eV wider."]}, "run_times": {"this_property": ["r²SCAN single point with electric field gradients (12 atoms, 240 k-points, spin-polarised): 50 s on 4 vCPUs (AMD EPYC)."]}}